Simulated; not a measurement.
{"formula": "SbO2F", "space_group": "Cc", "property": "point defect", "of": {"defect": "N on O's site", "site": ["O", "4a", 0.2403, 0.3804, 0.2622]}, "method": {"name": "r²SCAN supercell at one k-point, searched from several starting structures in PBEsol, corrected for its size, and set against HSE06's band edges", "program": "VASP 6.6.1, with our DFT code for the band edges and the permittivity, and pydefect 0.10.1 for the correction", "known_error": "Twenty-four acceptors' levels were 0.26 eV from measured ones on average, and mostly too deep; formation energies were 0.5 eV off for Schottky and Frenkel pairs, nearly all in halides, and a like calculation of neutral oxygen vacancies was 0.8 eV off."}, "notes": ["The remaining notes are on the crystal's structure and ground state.", "The gap in r²SCAN is typically 20 to 30% too narrow, by our tests."], "caution": "Some of these results are doubtful; see the notes after them.", "values": {"host_band_gap_eV": 3.23, "stable_charges": null, "transition_levels": [{"charges": "+3/+2", "above_valence_band_eV": 1.07, "below_conduction_band_eV": 2.16}, {"charges": "+2/+1", "above_valence_band_eV": null, "below_conduction_band_eV": null}, {"charges": "+1/0", "above_valence_band_eV": null, "below_conduction_band_eV": null}, {"charges": "0/-1", "above_valence_band_eV": 3.09, "below_conduction_band_eV": 0.14}], "formation_energy_with_fermi_level_at_valence_band_top_eV": {"+3": 0.62, "+2": 1.69, "+1": null, "0": 4.98, "-1": 8.07}, "formation_energy_with_fermi_level_in_mid_gap_eV": null, "growth_for_these_energies": {"chemical_potentials_from_elements_at_0_K_eV": {"N": -1.03, "O": -0.31}, "in_equilibrium_with": ["the phases into which the crystal would decompose, in its place", "N₂ gas at 1000 K and 1 bar", "solid Sb₂O₅", "solid SbOF₃ (structure by analogy)", "solid SbF₄ from the Materials Project"]}, "unpaired_electrons": {"+3": 0, "+2": 1, "+1": 0, "0": 1, "-1": 0}}, "structure": {"cell": {"a": 8.618, "b": 5.17, "c": 5.468, "beta": 124.58}, "sites": [["Sb", "4a", 0, 0.2185, 0], ["O", "4a", 0.0665, 0.0781, 0.7489], ["O", "4a", 0.2403, 0.3804, 0.2622], ["F", "4a", 0.4315, 0.0559, 0.7495]], "relaxed_in": "r²SCAN", "starting_structure": "a calculated one from the Materials Project"}, "ground_state": {"method": "r²SCAN", "program": "our DFT code", "energy_above_hull_meV_per_atom": 24, "magnetic_order": "none"}, "notes_on_the_results": {"notes": ["Charges from +3 to −1 were calculated, in a supercell of 64 atoms whose images lie 10.1 Å apart. There, at one mean-value k-point, away from Γ, VASP relaxed 16 defect structures with PBEsol, and then, with r²SCAN, the best at each charge that the defect held. A relaxation stops, often at its first step in the second functional, once it is predicted to gain under 4 meV more in the first or 8 meV in the second, and that gain is counted. One that runs out of steps may have up to 50 meV left. The size correction (after Kumagai and Oba) uses a static permittivity of 8.8 to 14.1 by axis. Of two sites it is on the one that is lowest at a charge of −1, by 0.31 eV in PBEsol. Its other charges were started only there, and on another site its levels may differ.", "Aligned by the mean electrostatic potential, HSE06's valence-band top lies 0.92 eV below r²SCAN's, and its conduction-band bottom 0.24 eV above r²SCAN's, whose gap is 2.08 eV with the supercell's settings. These values leave out spin–orbit coupling, which hardly changes the ground state's gap. Unless it is said below, a deep level stays put while those edges move, so its depth changes by that edge's shift.", "At a charge of −1, it has 2 Sb at 1.93 Å, where O had 2 Sb at 1.91 Å. At a charge of 0, with one unpaired electron and 83% of the atoms' spin on one N, it has 2 Sb at 2.02 Å, where O had 2 Sb at 1.91 Å. At a charge of +2, with one unpaired electron and 91% of the atoms' spin on one N and one O, it has 1 O at 1.34 Å, where O had 2 Sb at 1.91 Å (of which 2 Sb are now 2.17 to 2.22 Å away), and lies 0.8 Å off the site, and one O atom has moved 0.9 Å towards the defect's site. At a charge of +3, it has 1 O at 1.23 Å, where O had 2 Sb at 1.91 Å (of which 2 Sb are now 2.23 to 2.28 Å away), and lies 0.8 Å off the site, and one O atom has moved 1.1 Å towards the defect's site.", "By these energies the crystal can't form from F₂ and O₂ at 1000 K and 1 bar (−1.09 eV for F and −1.10 eV for O), so, of the growths that its competing phases allow, the one that needs the least of those gases is taken, whether or not it is the best. These energies put the crystal 7 meV per atom above its competing phases of other formulas, which is within the functional's error, so it is taken as level with them, which narrows the chemical potentials' range or fixes them.", "The closed shell at a charge of +1 came out unstable beside a stable open one, from whose structure it wasn't started. So a lower form or spin of it may have been missed, and its energy and levels aren't settled. That charge may be the lowest in mid-gap, so the energy there isn't settled.", "These numbers aren't settled, and are only for information. The charges that came out stable are +3, +2, 0 and −1. With the Fermi level at the valence-band top, the formation energy came out at 3.95 eV at a charge of +1. Counted from the valence-band top, the runs put the level (+2/0) at 1.65 eV. In mid-gap the formation energy came out at 4.93 eV.", "The level (0/−1) lies inside r²SCAN's own conduction band, and would leave the gap if it moved with that edge to HSE06's. Its structure at a charge of +1 isn't described here, and may differ by bonds that are broken or made. No charge more positive than +3 was calculated, though it may reach one, so a level may be missing, and the formation energy too high. Only the nearest neighbours are listed, so longer bonds may be left out. HSE06 often makes so wide a gap too narrow, by a few tenths of an eV or, in the widest, by over 2 eV, so levels may lie further from one edge or both than is given, and one just inside the true gap may be missed. The edges' error also passes into the formation energies of charged states, and of those with a shallow or localised carrier.", "The remaining notes are on the crystal's structure and ground state.", "The crystal lies 24 meV per atom above another structure of this formula, one from our own calculations in space group P2_1/c, whose strongest bonds, judged by their lengths, form layers."]}, "run_times": {"this_property": ["Our DFT code, r²SCAN single point (8 atoms, 100 k-points): 8 s on 4 vCPUs (Intel Xeon 6975P-C).", "Our DFT code, HSE06 single point with band energies (8 atoms, 100 k-points, bands at 2 k-points): 24 s on 16 vCPUs (Intel Xeon).", "Our DFT code, r²SCAN single point with band energies (8 atoms, 196 k-points, bands at 4 k-points): 11 s on 4 vCPUs (Intel Xeon).", "Our DFT code, r²SCAN DFPT Γ-point phonons, permittivity and Born charges with their ground state (8 atoms, 144 k-points, further k-points of its own for the field's response): 36 s on 16 vCPUs (Intel Xeon).", "pydefect, finite-size charge corrections, 24 runs: 2 to 3 s each on 4 vCPUs (AMD EPYC), summing to 59 s.", "Its runs, timed or not, include those on the perfect crystal, and any on an element, but not those behind its hull of competing phases."]}}